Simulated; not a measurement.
{"formula": "C", "space_group": "P6_3/mmc", "property": "relaxed structure and ground state", "method": {"name": "r²SCAN", "program": "dft", "in_general": "The crystal is relaxed with density functional theory in a plane-wave PAW code, using r²SCAN, a meta-GGA functional, with spin. DFT starts from a learned potential's guess (PET-MAD or PET-OMat) where that lies near the starting structure, and from the starting structure too where the guess goes far. A few collinear magnetic orders are tried wherever a moment survives, and the relaxation keeps the starting symmetry unless such an order lowers it. All this is at 0 K, for perfectly ordered crystals, without zero-point energy, spin–orbit coupling, a Hubbard U or long-range dispersion forces."}, "values": {"volume_Å3_per_atom": 9.22, "density_g_per_cm3": 2.16, "formation_energy_eV_per_atom": 0.0, "cohesive_energy_eV_per_atom": 7.61, "band_gap_eV": 0.0, "magnetic_order": "none"}, "structure": {"cell": {"a": 2.456, "c": 7.058}, "sites": [["C", "2b", 0, 0, 0.25], ["C", "2c", "1/3", "2/3", 0.25]], "relaxed_in": "r²SCAN", "starting_structure": "a measured one from the Crystallography Open Database", "before_relaxation": {"space_group": "P6_3/mmc", "cell": {"a": 2.464, "c": 6.711}, "sites": [["C", "2b", 0, 0, 0.25], ["C", "2c", "1/3", "2/3", 0.25]]}}, "measured": ["Measured at an unlisted temperature: a = 2.464 Å and c = 6.711 Å (Trucano and Chen, Nature, 1975; COD 9011577). The relaxed volume is 4.5% larger."], "notes_on_the_results": {"notes": ["Relaxed C: space group P6_3/mmc, 4 atoms in the primitive cell, 9.22 Å³ per atom, 2.16 g/cm³", "Neighbours: C1 has 3 C at 1.42 Å. C2 has 3 C at 1.42 Å.", "The strongest bonds, judged by their lengths, form layers, and the shortest contact between those is C–C at 3.53 Å.", "DFT ends in this structure both from the starting structure and from a learned potential's guess.", "Formation energy: 0.000 eV per atom, from graphite (space group P6_3/mmc).", "Magnetism: no moments survive from a start with parallel spins.", "Band gap (r²SCAN): none, or under 0.05 eV, as the valence and conduction bands touch or nearly do. The density of states at the Fermi level, averaged over about 0.1 eV, is under 0.02 per eV per atom."]}, "run_times": {"this_calculation": ["r²SCAN single point, 2 runs (4 atoms, spin-polarised): 3 s (243 k-points) and 3 s (324 k-points) on 4 vCPUs (AMD EPYC).", "r²SCAN relaxation, 4 runs (4 atoms): from 2 s (192 k-points, 4 steps) to 8 s (1,125 k-points, 10 steps) on 4 vCPUs (AMD EPYC), summing to 17 s.", "r²SCAN relaxation (4 atoms, 7,290 k-points, 5 steps): 7 s on 16 vCPUs (Intel Xeon).", "r²SCAN single point with band energies, 4 runs (4 atoms, 1,536 k-points): from 1 s (bands at 6 k-points) to 9 s (bands at 1,314 k-points) on 4 vCPUs (AMD EPYC), summing to 15 s.", "Together these used 4.4 vCPU-minutes."]}}